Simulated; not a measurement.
{"formula": "RbLiUSe3", "space_group": "Cmcm", "property": "Bader charges", "method": {"name": "r²SCAN+rVV10, with Bader's analysis of the density", "program": "our DFT code", "known_error": "In our tests on over 100 crystals, our DFT code's and VASP's mean charges of an element differed by 0.01 e in the median, and by about 0.3 e at most, in perchlorates, where our DFT code's match a calculation with all the electrons."}, "notes": ["Sites are numbered by element in the order of the structure's list, and are given only where an element's atoms differ by 0.05 e or more.", "A Bader charge is not an oxidation state: in a salt it's usually smaller, and in an alloy it also counts how the atoms share the space.", "Our own script averages the atoms' charges, and gives any maximum of the density on a bond between two like atoms of a non-metal or metalloid to those atoms.", "The values leave out spin–orbit coupling.", "The remaining notes are on the crystal's structure and ground state.", "A partly filled 5f shell has several states in r²SCAN, and a calculation can end in one that is up to 0.1 eV per atom above the lowest, with another gap and another ranking of the magnetic orders.", "The ground state's moments on uranium are the spins alone, without the orbital moments that spin–orbit coupling brings. The real moments on uranium, and their order, may be quite different, or they may vanish.", "r²SCAN puts the filled 5f levels of uranium too high and the empty ones too low, so the real gap may be much wider than r²SCAN's.", "With spin–orbit coupling a gap in r²SCAN+rVV10 is usually too narrow, so it needn't be nearer the real one than the gap without.", "r²SCAN+rVV10 can choose the wrong magnetic order, or give one to a crystal that really has none."], "caution": "The crystal's structure or ground state is in some doubt; see the notes after the results.", "structure": {"cell": {"a": 4.266, "b": 14.48, "c": 10.963}, "sites": [["Rb", "4c", 0, 0.2586, 0.25], ["Li", "4c", 0, 0.5383, 0.25], ["U", "4a", 0, 0, 0], ["Se", "4c", 0, 0.9452, 0.25], ["Se", "8f", 0, 0.3753, 0.5511]], "relaxed_in": "r²SCAN+rVV10", "starting_structure": "a calculated one from the Open Quantum Materials Database"}, "values": {"mean_charges_e": {"Rb": 0.82, "Li": 0.87, "U": 1.99, "Se": -1.22}, "charges_of_unlike_sites_e": {"Se1": -1.28, "Se2": -1.19}, "mean_basin_volumes_Å3": {"Rb": 28.3, "Li": 3.5, "U": 21.0, "Se": 38.8}}, "ground_state": {"method": "r²SCAN+rVV10", "program": "our DFT code", "energy_above_hull_meV_per_atom": 0, "magnetic_order": "antiferromagnetic"}, "notes_on_the_results": {"notes": ["The remaining notes are on the crystal's structure and ground state.", "In its magnetic order, a distortion shifts atoms by up to 0.01 Å, which is averaged out in the structure that is given.", "The ground state's band edges weren't searched for again with spin–orbit coupling, so its gap with that may be too wide."]}, "run_times": {"this_property": ["Our DFT code, r²SCAN+rVV10 single point with Bader charges, with its SCF unconverged (24 atoms, 144 k-points, spin-polarised): 4.3 min on 16 vCPUs (AMD EPYC).", "Our DFT code, r²SCAN+rVV10 single point with Bader charges (24 atoms, 144 k-points, spin-polarised): 14 min on 32 vCPUs (Intel Xeon).", "Together these used 8.4 vCPU-hours."]}}